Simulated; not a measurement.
{"property": "core-level binding energies and their shifts (XPS)", "surface": "amorphous SiO₂ with 4.1 OH per nm²", "species": "What this step leaves on the surface.", "step": "Later ligand exchange, on amorphous SiO₂ with 4.1 OH per nm²: first Sn(NMe₂)₄ binds at O–H and loses NMe₂ as HNMe₂; then the grafted group loses NMe₂ as HNMe₂ to another O–H; and in this step the grafted group loses NMe₂ as HNMe₂ to another O–H", "equation": "O–H* + (O)₂Sn(NMe₂)₂* → (O)₃Sn(NMe₂)* + HNMe₂", "notation": "A star marks what is bound to the surface. The atoms before a grafted atom count the surface's hydrogens that its ligands have taken, and it may be bonded to more. NMe₂ is dimethylamido.", "molecules": ["Sn(NMe₂)₄, tetrakis(dimethylamido)tin (TDMASn)", "HNMe₂, dimethylamine"], "series": ["Core levels after a step on several surfaces: first Sn(NMe₂)₄ binds at X–H and loses NMe₂ as HNMe₂; then the grafted group loses NMe₂ as HNMe₂ to another X–H; and in this step the grafted group loses NMe₂ as HNMe₂ to another X–H, changing the surface", "Core levels after a step on amorphous SiO₂ with 4.1 OH per nm²: first M(NMe₂)₄ binds at O–H and loses NMe₂ as HNMe₂; then the grafted group loses NMe₂ as HNMe₂ to another O–H; and in this step the grafted group loses NMe₂ as HNMe₂ to another O–H, changing the central atom M", "Core levels after a step on amorphous SiO₂ with 4.1 OH per nm²: Sn(NMe₂)₄ loses one NMe₂ after another, the first as it arrives from the gas, changing the number of ligands already lost"], "slab": "The slab was cut from a glass that the learned potential PET-MAD-S 1.6 quenched from the melt, and that r²SCAN+rVV10 relaxed to zero stress. Its lower part is held, and the cut bonds there are capped with H or OH. That potential chose which silanols to condense, and annealed the top, and r²SCAN+rVV10 then chose among several forms. Here its cell has 60 O, 29 Si, 15 H, Sn, 2 C and N in all, on 1.45 nm², which makes 0.69 of the added species per nm². This is one patch of 1.5 nm² of one glass, whose sites differ from each other and from other patches'. It has strained small rings, and hollows about 5 Å deep. The clean face is metastable, as a rearranged form of a slab of 101 atoms lies about 1.6 eV lower in r²SCAN+rVV10.", "definition": "A binding energy is the energy that takes one electron out of that atom's core shell, with the other electrons relaxed and the nuclei held, as in the main line of an X-ray photoelectron spectrum (XPS). It counts from the clean face's vacuum level, with the substrate's own lines held where they are on the clean face, as spectra are aligned in practice. A measured spectrum counts from the sample's Fermi level, and so lies several eV lower, so it's the distances between the lines here, the substrate's included, that compare with one. A shift is this line less the other, so that a positive one is a higher binding energy. Its initial-state part is the change in the depth of the shell's Kohn–Sham level without a hole, and its final-state part is the rest, which is negative where the hole is better screened. Satellites, multiplets and vibrations are left out.", "method": "Plane-wave PAW DFT in VASP 6.6.1, in r²SCAN, HSE06 and PBEsol, all on that one structure, with a cutoff of 450 eV, real-space projectors, Gaussian smearing of 0.05 eV, the Γ point, and the Coulomb kernel cut off across the vacuum. The PAW files are O, Si_GW, H, Sn_d, C and N_GW. Each energy is the difference of two self-consistent total energies, with and without the hole (ΔSCF). The hole is spherical and has no spin, and the rest of the core is frozen. The runs have no spin. The electron leaves the slab. Our own classical correction turns the thin slab, with a hole in every cell, into a thick solid with one hole. It treats the hole as a charge in a layered dielectric (after Komsa and Pasquarello, Phys. Rev. Lett. 110, 095505, 2013), whose permittivity is the slab's own answer to a field in r²SCAN. With a hole the bands' fillings are held, with few or no empty bands, so VASP's warnings of too few bands and of their order are expected. The energy is minimised until a step gains under 3 meV, or for at most 16 steps (twice, if those still gain over 30), in PBEsol from the ground state's orbitals, and then in each other functional from the last one's. That aims at the state which grows out of the ground state, though where the hole pulls an empty level down, electrons can drift into it. Charges are Bader's, from critic2, and count the hole's own. They're only a rough guide to a shift, since a hole makes its atom's basin swell, and the border between two atoms of one element moves easily. So a species' gain of Bader electrons overstates what the hole draws from the slab, most of all where its atom is bonded to the surface. A bond here is a distance within about 0.4 Å of the sum of two covalent radii.", "scale": "The calculation gives only differences, so each functional is made to match one measured line of each element, which no shift depends on: Sn 3d5/2 at 484.9 eV from the Fermi level in white tin (as given by the X-Ray Data Booklet), with HSE06 made to match r²SCAN on SnMe4 gas instead; N 1s at 405.52 eV in NH3 gas (as given by Jana and Herbert, 2023); C 1s at 290.84 eV in CH4 gas (as given by Wang and Chong, 2025); O 1s at 539.9 eV in H2O gas (as given by Ozaki et al., 2016); Si 2p3/2 at 107.1 eV in SiH4 gas (our estimate from the 107.3 eV that Ozaki et al., 2016 give for Si 2p, which we take for the doublet's centre). ", "known_errors": "Our lab check was on OH, water and small molecules on oxides, half of them on TiO₂. r²SCAN missed 14 measured shifts between two lines of one element in one sample by 0.30 eV on average, or 11% of their mean size (HSE06 by 0.31 eV and PBEsol by 0.29 eV), and by 1.1 at most, and had the right sign in 14 of the 14 of 0.2 eV or more. It missed 4 distances between lines of unlike elements by 0.34 eV on average, or 0.16% (HSE06 by 0.26 eV and PBEsol by 0.53 eV), and by 0.5 at most. That met our own marks. It had no case like this one, with such a species on this sort of substrate, so these values' errors may be larger. The scale of Sn is set in a metallic crystal, and carries over to other materials less well. On such scales r²SCAN's binding energies of gases were off from measurements by -0.1 to +0.1 eV for Sn, -1.2 to -0.3 eV for Ti, -1.1 to -0.3 eV for Cr, +0.3 to +0.4 eV for Fe and +0.2 to +0.9 eV for Co (at most 0.3%), and no other element was tested. A distance between such a line and another element's has that error too, and shifts between like compounds should be surer. On the molecules by which we chose the PAW files, r²SCAN's shifts differed on average from those of all-electron PySCF, whose whole core relaxes, by 0.03 eV for Sn (1%; 5 molecules; 0.17 eV in the final-state part alone), 0.04 eV for N (1%; 8 molecules; 0.02 eV in the final-state part alone), 0.05 eV for C (1%; 10 molecules; 0.03 eV in the final-state part alone), 0.03 eV for O (2%; 8 molecules; 0.05 eV in the final-state part alone) and 0.18 eV for Si (7%; 6 molecules; 0.11 eV in the final-state part alone). In tests on a few insulators and semiconductors, a line moved by 0.03 eV on average and 0.16 at most with the holes twice as far apart, at the same coverage (21 holes, in PBEsol); by 0.03 eV on average and 0.10 at most with a thicker slab (9 holes, in PBEsol); by 0.01 eV on average and 0.08 at most with a finer k-mesh (15 holes, in PBEsol); by 0.03 eV on average and 0.13 at most with a cutoff of 600 eV and exact projectors (9 holes, in r²SCAN). Between our thin slabs of one compound, the distance of the substrate's own lines from each other varies by up to about 0.4 eV (0.7 in SrTiO₃). No shift of a surface species from a free molecule was checked against measurements, and such a one also has the error of the face's vacuum level. The lines are for this coverage, and include the field of the species in the other cells. In three PBEsol tests outside metals, a quarter of the coverage moved a line by 0.14 to 0.37 eV, or 14 to 27% of the species' change to the vacuum level. A line also depends on its structure: bonds 0.02 Å shorter moved one molecule's Hf 4f by 0.22 eV.", "substrate": {"about": "Its own lines are of a hole on one atom near the clean slab's middle, which is only 5 Å under its outermost atoms, moved by their initial-state shifts to the mean of that element's atoms there.", "binding_energy_eV": {"Si 2p3/2": {"r²SCAN": 108.86, "HSE06": 108.91, "PBEsol": 108.59}, "O 1s": {"r²SCAN": 538.2, "HSE06": 538.17, "PBEsol": 538.16}}, "standard_deviation_of_those_atoms'_levels_in_r²SCAN_eV": {"Si": 0.18, "O": 0.16}, "electronic_permittivity_in_the_slab's_middle_in_r²SCAN": 2.3, "change_of_the_vacuum_level_from_the_clean_face's_in_r²SCAN_eV": -0.38}, "lines": [{"line": "Sn 3d5/2", "atom": "Sn1", "which_is": "Sn in C2H6NSn, bonded to N, and to 3 O of the surface", "atoms_like_it_with_itself": 1, "bond_lengths_ang": {"N": [1.99], "surface O": [1.98, 1.99, 2.0]}, "height_over_the_clean_face's_outermost_heavy_atom_ang": -0.1, "binding_energy_eV": {"r²SCAN": 493.4, "HSE06": 493.57, "PBEsol": 493.16}, "shifts": [{"from": "free Sn(NMe2)4's Sn bonded to 4 N", "eV": {"r²SCAN": 1.93, "HSE06": 1.99, "PBEsol": 1.83}, "initial-state_part_in_r²SCAN_eV": 2.17, "final-state_part_in_r²SCAN_eV": -0.24}], "in_r²SCAN": {"bader_charge_without_and_with_the_hole_e": [2.35, 2.6], "species'_gain_of_bader_electrons_with_the_hole": 0.44, "correction_for_the_hole's_images_already_included_eV": 2.4}}, {"line": "N 1s", "atom": "N2", "which_is": "N in C2H6NSn, bonded to 2 C and Sn", "atoms_like_it_with_itself": 1, "bond_lengths_ang": {"C": [1.46, 1.46], "Sn": [1.99]}, "height_over_the_clean_face's_outermost_heavy_atom_ang": 1.9, "binding_energy_eV": {"r²SCAN": 404.35, "HSE06": 404.44, "PBEsol": 404.51}, "shifts": [{"from": "free Sn(NMe2)4's N bonded to 2 C and Sn", "eV": {"r²SCAN": 0.98, "HSE06": 1.0, "PBEsol": 0.96}, "initial-state_part_in_r²SCAN_eV": 1.49, "final-state_part_in_r²SCAN_eV": -0.51}], "in_r²SCAN": {"bader_charge_without_and_with_the_hole_e": [-1.25, -1.17], "species'_gain_of_bader_electrons_with_the_hole": 0.28, "correction_for_the_hole's_images_already_included_eV": 2.51}}, {"line": "C 1s", "atom": "C3", "which_is": "C in C2H6NSn, bonded to 3 H and N", "atoms_like_it_with_itself": 2, "bond_lengths_ang": {"H": [1.09, 1.1, 1.1], "N": [1.46]}, "height_over_the_clean_face's_outermost_heavy_atom_ang": 2.5, "binding_energy_eV": {"r²SCAN": 291.31, "HSE06": 291.34, "PBEsol": 291.27}, "shifts": [{"from": "free Sn(NMe2)4's C bonded to 3 H and N", "eV": {"r²SCAN": 0.34, "HSE06": 0.36, "PBEsol": 0.33}, "initial-state_part_in_r²SCAN_eV": 0.76, "final-state_part_in_r²SCAN_eV": -0.42}], "in_r²SCAN": {"bader_charge_without_and_with_the_hole_e": [0.36, -0.78], "species'_gain_of_bader_electrons_with_the_hole": 0.16, "range_of_the_like_atoms'_initial-state_shifts_from_this_one_eV": [0.0, 0.19], "correction_for_the_hole's_images_already_included_eV": 2.6}}, {"line": "O 1s", "atom": "O4", "which_is": "surface O bonded to Si, and to Sn of the species", "atoms_like_it_with_itself": 3, "bond_lengths_ang": {"Si": [1.62], "species Sn": [1.98]}, "height_over_the_clean_face's_outermost_heavy_atom_ang": -0.4, "binding_energy_eV": {"r²SCAN": 537.4, "HSE06": 537.4, "PBEsol": 537.4}, "shifts": [{"from": "the substrate's own line", "eV": {"r²SCAN": -0.81, "HSE06": -0.77, "PBEsol": -0.76}, "initial-state_part_in_r²SCAN_eV": -0.28, "final-state_part_in_r²SCAN_eV": -0.53}], "in_r²SCAN": {"bader_charge_without_and_with_the_hole_e": [-1.44, -0.83], "range_of_the_like_atoms'_initial-state_shifts_from_this_one_eV": [-0.06, 0.17], "correction_for_the_hole's_images_already_included_eV": 2.34}}], "agreement_of_the_functionals": {"shifts_whose_sign_they_agree_on": 4, "shifts_whose_sign_they_disagree_on": 0, "their_mean_span": "0.07 eV, or 7% of the shifts' mean size"}, "clean_face's_top_atoms'_binding_energies_in_r²SCAN_eV": ["O bonded to H and Si, 0.0 Å deep: 537.80", "O bonded to H and Si, 0.4 Å deep: 538.92", "O bonded to 2 Si, 2.8 Å deep: 538.15"], "structure": {"about": "In Å, with z along the outward normal. The atoms with lines are numbered, and the rest of the species and the slab's nearest atoms follow.", "cell_ang": [[12.048, 0.0, 0.0], [-0.184, 12.041, 0.0], [0.0, 0.0, 24.0]], "atoms": ["Sn1 0.00 0.00 0.00", "N2 -0.44 0.10 1.94", "C3 -1.04 -1.08 2.56", "O4 1.25 1.50 -0.34", "C -1.04 1.34 2.40", "H -0.57 2.20 1.92", "H -0.86 1.44 3.48", "H -2.12 1.39 2.23", "H -2.12 -1.15 2.38", "H -0.57 -1.99 2.19", "H -0.87 -1.03 3.64", "Si 0.87 2.81 -1.21", "O 0.52 -1.89 -0.32", "O -1.23 0.59 -1.46", "O -3.27 -0.63 0.02", "O 1.71 4.12 -0.68", "O 1.22 2.57 -2.80", "O -0.73 3.14 -1.16", "H -3.39 0.32 -0.10", "O -3.13 2.10 -0.54", "Si -0.23 -2.57 -1.60", "Si -1.88 2.06 -1.60", "O 0.21 -1.60 -2.80", "O -1.82 -2.43 -1.35", "H -3.78 2.81 -0.61", "Si 2.73 2.60 -3.42"]}, "run_times": ["the ground state of a slab in VASP, in PBEsol and then r²SCAN and then HSE06, with its answer to a field (108 atoms): 1,018 s on 16 vCPUs (AMD EPYC).", "a core hole of a slab in VASP, in PBEsol and then r²SCAN and then HSE06, 4 runs (108 atoms): 614 to 828 s each on 16 vCPUs (AMD EPYC)."]}